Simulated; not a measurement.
{"subject": "Diffusion of Ir along the Σ5 (310)[001] symmetric tilt boundary of Cu (fcc)", "series": ["Solutes and the host's own atoms diffusing along the Σ5 (310)[001] symmetric tilt boundary of Cu (fcc), in which the moving element changes", "Diffusion of Ir along grain boundaries of Cu (fcc), in which the boundary changes", "Diffusion of Ir along the Σ5 (310)[001] symmetric tilt boundary of metals, in which the host changes"], "method": "Plane-wave PAW r²SCAN, at a cutoff of 570 eV, with no spin–orbit coupling, zero-point energy, tunnelling or entropy. The periodic cell has 160 sites and one defect, 9.1 Å from its images. Its size is fixed, as are the atoms at its second boundary, 11.6 Å away. The perfect crystal's cell has 108 sites, and meshes that are about as dense. A learned potential proposed the defect's forms and the hops between them, some of several atoms at once, within about 4.5 Å of the boundary. An optimiser of ours then relaxed on r²SCAN's forces the forms that might be lowest, and the forms and saddles of the lowest routes, aiming at 0.03 eV/Å, on 4 k-points and with a Gaussian smearing of 0.25 eV. Those runs had no spin. It passed by those of the host's hops that the potential, corrected by the case's DFT results, put about 0.3 eV or more under their route's top. Hops in which atoms pass from site to site in a ring round the cell were left out. Each relaxed hop was traced from end to end, in steps that move no atom by more than about 1 Å, so a short one may have no points but its ends and its top. No frequencies were calculated. Each energy is a single point on 32 k-points, with a search for lower electronic states, extrapolated from a smearing of 0.15 eV. There the program solves a few k-points and interpolates to the rest, and the search's trials take a coarser mesh. The other methods are such single points on r²SCAN's deciding structures, on 32 k-points, scaled to their own volume of Cu: PBEsol (360 eV, lengths × 0.9964) and RPBE (360 eV, lengths × 1.0269). Lengths, charges and moments are r²SCAN's. A route is a chain of hops that carries Ir on without end, at least partly along the named direction, and its migration barrier is its highest point over that defect's lowest form. A guest and its vacancy or extra atom travel together, within about half the cell's width, so routes on which they part are left out. Each activation energy counts from the lowest state in its own cell, so where the boundary binds the mover it can have a higher one than the crystal and still carry more. An activation energy adds the cost of forming that defect from the lowest state of Ir in the same cell, with the host's atoms taken from or given to the perfect crystal.", "known_errors": "In random cases without a gap, a second search, twice as hard and on another potential, changed the easiest direction's value by 0.03 eV on average (2% of the mean value), and by over 0.1 eV in 4 of 32, and the other direction's by 0.02 eV on average (1% of the mean value), and by over 0.1 eV in 3 of 32. In tests, mostly of metals' grain boundaries, a new search in a cell of about twice the area changed the easiest direction's value by 0.15 eV on average (8% of the mean value), and by over 0.1 eV in 7 of 12, and the other direction's by 0.13 eV on average (6% of the mean value), and by over 0.1 eV in 3 of 11. One ordered boundary or interface at 0 K isn't a real one, which is more disordered and has many routes.", "lab_check": "This sort missed its lab check, of activation energies in metals. Differences between guests in one metal were off by 0.41 eV, or 148% of their measured size. Differences between metals' self-diffusion were off by 0.50 eV, or 54% of their measured size. Most guests' measurements are of the triple product, which includes segregation, and were compared with the route's top over the guest in the perfect crystal. The median of three of our higher-energy boundaries stood for a polycrystal. Each was taken in its easiest direction, though a real polycrystal needs the harder ones too.", "clean_boundary": {"method": "r²SCAN", "crystal": "fcc", "sigma": 5, "disorientation_deg": 36.87, "energy_J_m2": 0.972, "excess_volume_A": 0.33, "work_of_separation_J_m2": 2.82, "roomiest_hole_radius_A": 2.03, "roomiest_hole_radius_in_the_bulk_A": 1.79, "repeat_in_coincidence_cells": 1, "found_by": "A search of 1,189 trials on interatomic potentials, ranked by the learned PET-MAD, varied the grains' slide, the boundary's number of atoms and its repeat, at the crystal's composition. r²SCAN relaxed the lowest candidates, and this is the lowest of those that ended soundly, or the simplest that ties with it."}, "doubts": ["Some of these results are doubtful; see the notes after them."], "in_the_perfect_crystal": [{"defect": "Ir on a site", "searched": {"PET-MAD": {"starts": 5, "forms": 1}, "r²SCAN": {"forms": 1}}, "forms": [{"form": "A", "Ir": {"neighbours_A": {"Cu": [2.56, 2.56, 2.56, 2.56, 2.56, 2.56, 2.56, 2.56, 2.56, 2.56, 2.56, 2.56]}, "next_atom_beyond_those_A": 3.58, "Voronoi_volume_A3": 11.9, "from_the_nearest_Cu_site_A": 0.0, "Bader_charge_e": -0.68}, "over_the_lowest_form_eV": {"r²SCAN": 0.0}}], "lowest_form_over_the_lowest_state_of_Ir_here_eV": {"r²SCAN": 0.0, "PBEsol": 0.0, "RPBE": 0.0}}, {"defect": "Ir in place of Cu, with one Cu vacancy", "searched": {"PET-MAD": {"starts": 20, "forms": 6, "paths": 9}, "r²SCAN": {"forms": 6, "paths": 1}}, "forms": [{"form": "A", "Ir": {"neighbours_A": {"Cu": [2.55, 2.55, 2.55, 2.55, 2.56, 2.56, 2.56, 2.56, 2.56, 2.57, 2.57, 2.57]}, "next_atom_beyond_those_A": 3.58, "Voronoi_volume_A3": 11.8, "from_the_nearest_Cu_site_A": 0.01, "Bader_charge_e": -0.69}, "emptiest_Cu_site_before_it_was_emptied": {"neighbours_A": {"Cu": [2.53, 2.53, 2.53, 2.53, 2.53, 2.53, 2.53, 2.53, 2.53, 2.53, 2.53, 2.53]}, "next_atom_beyond_those_A": 3.58, "Voronoi_volume_A3": 11.4}, "nearest_atom_to_that_site_now_A": 2.49, "Ir_to_that_A": 3.56, "over_the_lowest_form_eV": {"r²SCAN": 0.0}}, {"form": "B", "Ir": {"neighbours_A": {"Cu": [2.56, 2.56, 2.56, 2.56, 2.56, 2.56, 2.56, 2.56, 2.57, 2.57, 2.57, 2.57]}, "next_atom_beyond_those_A": 3.58, "Voronoi_volume_A3": 11.9, "from_the_nearest_Cu_site_A": 0.01, "Bader_charge_e": -0.68}, "emptiest_Cu_site_before_it_was_emptied": {"neighbours_A": {"Cu": [2.53, 2.53, 2.53, 2.53, 2.53, 2.53, 2.53, 2.53, 2.53, 2.53, 2.53, 2.53]}, "next_atom_beyond_those_A": 3.58, "Voronoi_volume_A3": 11.4}, "nearest_atom_to_that_site_now_A": 2.48, "Ir_to_that_A": 6.68, "over_the_lowest_form_eV": {"r²SCAN": 0.03}}, {"form": "C", "Ir": {"neighbours_A": {"Cu": [2.55, 2.55, 2.56, 2.56, 2.56, 2.56, 2.56, 2.56, 2.56, 2.56, 2.57, 2.57]}, "next_atom_beyond_those_A": 3.57, "Voronoi_volume_A3": 11.9, "from_the_nearest_Cu_site_A": 0.01, "Bader_charge_e": -0.68}, "emptiest_Cu_site_before_it_was_emptied": {"neighbours_A": {"Cu": [2.53, 2.53, 2.53, 2.53, 2.53, 2.53, 2.53, 2.53, 2.53, 2.53, 2.53, 2.53]}, "next_atom_beyond_those_A": 3.58, "Voronoi_volume_A3": 11.4}, "nearest_atom_to_that_site_now_A": 2.49, "Ir_to_that_A": 5.65, "over_the_lowest_form_eV": {"r²SCAN": 0.07}}, {"form": "D", "Ir": {"neighbours_A": {"Cu": [2.52, 2.53, 2.53, 2.53, 2.55, 2.55, 2.57, 2.57, 2.58, 2.58, 2.58]}, "next_atom_beyond_those_A": 3.52, "Voronoi_volume_A3": 12.7, "from_the_nearest_Cu_site_A": 0.05, "Bader_charge_e": -0.65}, "emptiest_Cu_site_before_it_was_emptied": {"neighbours_A": {"Cu": [2.53, 2.53, 2.53, 2.53, 2.53, 2.53, 2.53, 2.53, 2.53, 2.53, 2.53, 2.53]}, "next_atom_beyond_those_A": 3.58, "Voronoi_volume_A3": 11.4}, "nearest_atom_to_that_site_now_A": 2.48, "Ir_to_that_A": 2.48, "over_the_lowest_form_eV": {"r²SCAN": 0.12}}], "lowest_form_over_the_lowest_state_of_Ir_here_eV": {"r²SCAN": 1.1, "PBEsol": 1.21, "RPBE": 0.95}, "main_hops": [{"hop": 1, "between_forms": ["D", "D"], "atoms_that_move_A": [["Ir", 2.44]], "Ir_at_the_top": {"neighbours_A": {"Cu": [2.41, 2.42, 2.42, 2.42, 2.71, 2.71, 2.71, 2.71]}, "next_atom_beyond_those_A": 3.29, "Voronoi_volume_A3": 14.8, "Bader_charge_e": -0.54}, "top_over_its_two_ends_eV": {"r²SCAN": [1.42, 1.42]}, "top_over_the_lowest_form_eV": {"r²SCAN": 1.53}}], "lowest_route_in_any_direction": {"hops_in_a_repeat": 4, "repeat_A": 2.53, "highest_hop": 1, "migration_barrier_eV": {"r²SCAN": 1.53, "PBEsol": 1.52, "RPBE": 1.41}}}, {"defect": "Ir as an interstitial, or on a site beside an interstitial Cu atom", "not_calculated": "The learned potential put this defect's forms, and any routes that it found, over 1 eV above another's."}], "at_the_boundary": [{"defect": "Ir on a site", "searched": {"PET-MAD": {"starts": 25, "forms": 9}, "r²SCAN": {"forms": 2}}, "forms": [{"form": "A", "Ir": {"height_A": 0.01, "neighbours_A": {"Cu": [2.61, 2.61, 2.65, 2.65, 2.66, 2.66, 2.79, 2.8, 2.81, 2.82, 2.82, 2.82, 2.85, 2.87]}, "next_atom_beyond_those_A": 3.58, "Voronoi_volume_A3": 14.2, "from_the_nearest_Cu_site_A": 0.01, "Bader_charge_e": -0.55}, "over_the_lowest_form_eV": {"r²SCAN": 0.0}}], "lowest_form_over_the_lowest_state_of_Ir_here_eV": {"r²SCAN": 0.0, "PBEsol": 0.0, "RPBE": 0.0}}, {"defect": "Ir in place of Cu, with one Cu vacancy", "searched": {"PET-MAD": {"starts": 202, "forms": 177, "paths": 305}, "r²SCAN": {"forms": 24, "paths": 18, "further_tops_looked_at": 6}}, "forms": [{"form": "A", "Ir": {"height_A": 0.0, "neighbours_A": {"Cu": [2.59, 2.62, 2.64, 2.65, 2.66, 2.66, 2.78, 2.8, 2.8, 2.8, 2.82, 2.82, 2.86, 2.86]}, "next_atom_beyond_those_A": 3.51, "Voronoi_volume_A3": 14.1, "from_the_nearest_Cu_site_A": 0.01, "Bader_charge_e": -0.55}, "emptiest_Cu_site_before_it_was_emptied": {"height_A": 1.15, "neighbours_A": {"Cu": [2.29, 2.42, 2.44, 2.44, 2.44, 2.51, 2.52, 2.52, 2.65, 2.65]}, "next_atom_beyond_those_A": 3.43, "Voronoi_volume_A3": 11.9}, "nearest_atom_to_that_site_now_A": 1.95, "Ir_to_that_A": 4.6, "over_the_lowest_form_eV": {"r²SCAN": 0.0}}, {"form": "B", "Ir": {"height_A": 0.01, "neighbours_A": {"Cu": [2.55, 2.59, 2.63, 2.64, 2.65, 2.74, 2.75, 2.76, 2.76, 2.77, 2.79, 2.81, 2.81]}, "next_atom_beyond_those_A": 3.48, "Voronoi_volume_A3": 14.1, "from_the_nearest_Cu_site_A": 0.08, "Bader_charge_e": -0.59}, "emptiest_Cu_site_before_it_was_emptied": {"height_A": 1.15, "neighbours_A": {"Cu": [2.29, 2.42, 2.44, 2.44, 2.44, 2.51, 2.52, 2.52, 2.65, 2.65]}, "next_atom_beyond_those_A": 3.43, "Voronoi_volume_A3": 11.9}, "nearest_atom_to_that_site_now_A": 1.89, "Ir_to_that_A": 2.72, "over_the_lowest_form_eV": {"r²SCAN": 0.02}}, {"form": "C", "Ir": {"height_A": 1.4, "neighbours_A": {"Cu": [2.45, 2.49, 2.54, 2.56, 2.57, 2.57, 2.63, 2.65, 2.7, 2.81, 2.86, 3.06]}, "next_atom_beyond_those_A": 3.42, "Voronoi_volume_A3": 13.5, "from_the_nearest_Cu_site_A": 0.2, "Bader_charge_e": -0.6}, "emptiest_Cu_site_before_it_was_emptied": {"height_A": 1.15, "neighbours_A": {"Cu": [2.29, 2.42, 2.44, 2.44, 2.44, 2.51, 2.52, 2.52, 2.65, 2.65]}, "next_atom_beyond_those_A": 3.43, "Voronoi_volume_A3": 11.9}, "nearest_atom_to_that_site_now_A": 1.79, "Ir_to_that_A": 2.38, "over_the_lowest_form_eV": {"r²SCAN": 0.25}}, {"form": "D", "Ir": {"height_A": 1.3, "neighbours_A": {"Cu": [2.49, 2.51, 2.51, 2.6, 2.61, 2.64, 2.69, 2.71, 2.72, 2.73, 2.75]}, "next_atom_beyond_those_A": 3.24, "Voronoi_volume_A3": 13.9, "from_the_nearest_Cu_site_A": 0.31, "Bader_charge_e": -0.59}, "emptiest_Cu_site_before_it_was_emptied": {"height_A": 0.0, "neighbours_A": {"Cu": [2.41, 2.41, 2.43, 2.43, 2.43, 2.43, 2.51, 2.51, 2.56, 2.56]}, "next_atom_beyond_those_A": 3.46, "Voronoi_volume_A3": 11.4}, "nearest_atom_to_that_site_now_A": 2.17, "Ir_to_that_A": 2.17, "over_the_lowest_form_eV": {"r²SCAN": 0.39}}, {"form": "E", "Ir": {"height_A": 1.11, "neighbours_A": {"Cu": [2.36, 2.47, 2.48, 2.48, 2.53, 2.54, 2.56, 2.56, 2.65, 2.65]}, "next_atom_beyond_those_A": 3.44, "Voronoi_volume_A3": 12.5, "from_the_nearest_Cu_site_A": 0.05, "Bader_charge_e": -0.67}, "emptiest_Cu_site_before_it_was_emptied": {"height_A": 1.15, "neighbours_A": {"Cu": [2.29, 2.42, 2.44, 2.44, 2.44, 2.51, 2.52, 2.52, 2.65, 2.65]}, "next_atom_beyond_those_A": 3.43, "Voronoi_volume_A3": 11.9}, "nearest_atom_to_that_site_now_A": 1.94, "Ir_to_that_A": 4.24, "over_the_lowest_form_eV": {"r²SCAN": 0.45}}, {"form": "F", "Ir": {"height_A": 0.01, "neighbours_A": {"Cu": [2.47, 2.48, 2.48, 2.49, 2.5, 2.5, 2.53, 2.55, 2.57, 2.6]}, "next_atom_beyond_those_A": 3.44, "Voronoi_volume_A3": 12.1, "from_the_nearest_Cu_site_A": 0.03, "Bader_charge_e": -0.7}, "emptiest_Cu_site_before_it_was_emptied": {"height_A": 1.15, "neighbours_A": {"Cu": [2.29, 2.42, 2.44, 2.44, 2.44, 2.51, 2.52, 2.52, 2.65, 2.65]}, "next_atom_beyond_those_A": 3.43, "Voronoi_volume_A3": 11.9}, "nearest_atom_to_that_site_now_A": 1.96, "Ir_to_that_A": 4.37, "over_the_lowest_form_eV": {"r²SCAN": 0.5}}, {"form": "G", "Ir": {"height_A": 0.01, "neighbours_A": {"Cu": [2.45, 2.46, 2.47, 2.48, 2.49, 2.49, 2.52, 2.57, 2.57]}, "next_atom_beyond_those_A": 3.42, "Voronoi_volume_A3": 12.5, "from_the_nearest_Cu_site_A": 0.16, "Bader_charge_e": -0.73}, "emptiest_Cu_site_before_it_was_emptied": {"height_A": 1.15, "neighbours_A": {"Cu": [2.29, 2.42, 2.44, 2.44, 2.44, 2.51, 2.52, 2.52, 2.65, 2.65]}, "next_atom_beyond_those_A": 3.43, "Voronoi_volume_A3": 11.9}, "nearest_atom_to_that_site_now_A": 1.92, "Ir_to_that_A": 2.65, "over_the_lowest_form_eV": {"r²SCAN": 0.6}}, {"form": "H", "Ir": {"height_A": 1.11, "neighbours_A": {"Cu": [2.36, 2.48, 2.49, 2.49, 2.52, 2.55, 2.56, 2.58, 2.66, 2.69]}, "next_atom_beyond_those_A": 3.46, "Voronoi_volume_A3": 12.6, "from_the_nearest_Cu_site_A": 0.04, "Bader_charge_e": -0.66}, "emptiest_Cu_site_before_it_was_emptied": {"height_A": 0.0, "neighbours_A": {"Cu": [2.41, 2.41, 2.43, 2.43, 2.43, 2.43, 2.51, 2.51, 2.56, 2.56]}, "next_atom_beyond_those_A": 3.46, "Voronoi_volume_A3": 11.4}, "nearest_atom_to_that_site_now_A": 2.27, "Ir_to_that_A": 4.36, "over_the_lowest_form_eV": {"r²SCAN": 0.64}}, {"form": "I", "Ir": {"height_A": 0.13, "neighbours_A": {"Cu": [2.44, 2.47, 2.5, 2.54, 2.54, 2.58, 2.59, 2.6, 2.7, 2.84]}, "next_atom_beyond_those_A": 3.25, "Voronoi_volume_A3": 13.7, "from_the_nearest_Cu_site_A": 0.34, "Bader_charge_e": -0.65}, "emptiest_Cu_site_before_it_was_emptied": {"height_A": 1.56, "neighbours_A": {"Cu": [2.43, 2.43, 2.52, 2.52, 2.53, 2.53, 2.53, 2.55, 2.55, 2.56, 2.82, 3.13]}, "next_atom_beyond_those_A": 3.55, "Voronoi_volume_A3": 12.2}, "nearest_atom_to_that_site_now_A": 2.01, "Ir_to_that_A": 2.11, "over_the_lowest_form_eV": {"r²SCAN": 0.78}}, {"form": "J", "Ir": {"height_A": 1.13, "neighbours_A": {"Cu": [2.36, 2.46, 2.48, 2.48, 2.51, 2.52, 2.56, 2.64, 2.67]}, "next_atom_beyond_those_A": 3.43, "Voronoi_volume_A3": 13.4, "from_the_nearest_Cu_site_A": 0.06, "Bader_charge_e": -0.65}, "emptiest_Cu_site_before_it_was_emptied": {"height_A": 1.56, "neighbours_A": {"Cu": [2.43, 2.43, 2.52, 2.52, 2.53, 2.53, 2.53, 2.55, 2.55, 2.56, 2.82, 3.13]}, "next_atom_beyond_those_A": 3.55, "Voronoi_volume_A3": 12.2}, "nearest_atom_to_that_site_now_A": 2.22, "Ir_to_that_A": 2.56, "over_the_lowest_form_eV": {"r²SCAN": 0.88}}], "lowest_form_over_the_lowest_state_of_Ir_here_eV": {"r²SCAN": 0.7, "PBEsol": 0.75, "RPBE": 0.58}, "main_hops": [{"hop": 1, "between_forms": ["I", "F"], "atoms_that_move_A": [["Cu", 2.51]], "Cu_at_the_top": {"height_A": 1.13, "neighbours_A": {"Cu": [2.32, 2.33, 2.39, 2.4, 2.56, 2.59, 2.66, 2.78, 2.93]}, "next_atom_beyond_those_A": 3.26, "Voronoi_volume_A3": 13.7, "Bader_charge_e": 0.02}, "top_over_its_two_ends_eV": {"r²SCAN": [0.12, 0.39]}, "top_over_the_lowest_form_eV": {"r²SCAN": 0.89}}, {"hop": 2, "between_forms": ["I", "G"], "atoms_that_move_A": [["Cu", 2.58]], "Cu_at_the_top": {"height_A": 1.11, "neighbours_A": {"Cu": [2.32, 2.34, 2.43, 2.56, 2.7, 2.71, 2.81], "Ir": [2.47]}, "next_atom_beyond_those_A": 3.0, "Voronoi_volume_A3": 14.0, "Bader_charge_e": 0.06}, "top_over_its_two_ends_eV": {"r²SCAN": [0.18, 0.36]}, "top_over_the_lowest_form_eV": {"r²SCAN": 0.96}}, {"hop": 3, "between_forms": ["F", "D"], "atoms_that_move_A": [["Cu", 2.51], ["Ir", 2.16]], "Ir_at_the_top": {"height_A": 0.57, "neighbours_A": {"Cu": [2.44, 2.47, 2.5, 2.59, 2.62, 2.62, 2.62, 2.68, 2.85, 2.96]}, "next_atom_beyond_those_A": 3.24, "Voronoi_volume_A3": 14.1, "Bader_charge_e": -0.59}, "top_over_its_two_ends_eV": {"r²SCAN": [0.47, 0.58]}, "top_over_the_lowest_form_eV": {"r²SCAN": 0.97}}, {"hop": 4, "between_forms": ["one that isn't listed", "one that isn't listed"], "atoms_that_move_A": [["Cu", 1.9]], "Cu_at_the_top": {"height_A": 1.02, "neighbours_A": {"Cu": [2.35, 2.35, 2.49, 2.49], "Ir": [2.52]}, "next_atom_beyond_those_A": 2.82, "Voronoi_volume_A3": 14.7, "Bader_charge_e": 0.1}, "top_over_the_lowest_form_eV": {"r²SCAN": 1.03}}, {"hop": 5, "between_forms": ["one that isn't listed", "one that isn't listed"], "atoms_that_move_A": [["Cu", 2.06]], "Cu_at_the_top": {"height_A": 0.95, "neighbours_A": {"Cu": [2.37, 2.38, 2.43, 2.45, 2.46]}, "next_atom_beyond_those_A": 2.93, "Voronoi_volume_A3": 14.6, "Bader_charge_e": 0.06}, "top_over_the_lowest_form_eV": {"r²SCAN": 1.04}}, {"hop": 6, "between_forms": ["J", "C"], "atoms_that_move_A": [["Ir", 2.42]], "Ir_at_the_top": {"height_A": 1.11, "neighbours_A": {"Cu": [2.38, 2.43, 2.48, 2.48, 2.61, 2.65, 2.67, 2.73, 2.77]}, "next_atom_beyond_those_A": 3.24, "Voronoi_volume_A3": 14.4, "Bader_charge_e": -0.6}, "top_over_its_two_ends_eV": {"r²SCAN": [0.17, 0.8]}, "top_over_the_lowest_form_eV": {"r²SCAN": 1.04}}, {"hop": 7, "between_forms": ["E", "H"], "atoms_that_move_A": [["Cu", 2.33], ["Cu", 2.3]], "Cu_at_the_top": {"height_A": 1.15, "neighbours_A": {"Cu": [2.29, 2.39, 2.39, 2.47, 2.47, 2.54, 2.55, 2.62, 2.67, 2.69]}, "next_atom_beyond_those_A": 3.39, "Voronoi_volume_A3": 12.1, "Bader_charge_e": -0.06}, "top_over_its_two_ends_eV": {"r²SCAN": [0.62, 0.42]}, "top_over_the_lowest_form_eV": {"r²SCAN": 1.07}}], "lowest_route_along_[001]": {"hops_in_a_repeat": 8, "repeat_A": {"[001]": 3.58, "[1-30]": 0.0}, "highest_hop": 3, "migration_barrier_eV": {"r²SCAN": 0.97, "PBEsol": 1.01, "RPBE": 0.8}}, "lowest_route_along_[1-30]": {"hops_in_a_repeat": 21, "repeat_A": {"[001]": 0.0, "[1-30]": 5.65}, "highest_hop": 7, "migration_barrier_eV": {"r²SCAN": 1.07, "PBEsol": 1.1, "RPBE": 0.86}}}, {"defect": "Ir as an interstitial, or on a site beside an interstitial Cu atom", "searched": {"PET-MAD": {"starts": 128, "forms": 41, "paths": 331}, "r²SCAN": {"forms": 10, "paths": 7, "further_tops_looked_at": 4}}, "forms": [{"form": "A", "Ir": {"height_A": 0.0, "neighbours_A": {"Cu": [2.57, 2.6, 2.62, 2.62, 2.64, 2.64, 2.75, 2.76, 2.78, 2.79, 2.82, 2.84, 2.97, 2.97]}, "next_atom_beyond_those_A": 3.54, "Voronoi_volume_A3": 13.9, "from_the_nearest_Cu_site_A": 0.09, "Bader_charge_e": -0.57}, "Cu_atom_farthest_off_a_site": {"height_A": 0.01, "neighbours_A": {"Cu": [2.3, 2.31, 2.31, 2.33, 2.34, 2.34, 2.34, 2.48, 2.54, 2.76, 2.79]}, "next_atom_beyond_those_A": 3.74, "Voronoi_volume_A3": 10.2, "from_the_nearest_Cu_site_A": 1.95}, "Ir_to_that_A": 4.16, "host_atoms_well_off_their_sites": 1, "over_the_lowest_form_eV": {"r²SCAN": 0.0}}, {"form": "B", "Ir": {"height_A": 1.54, "neighbours_A": {"Cu": [2.46, 2.5, 2.51, 2.55, 2.55, 2.56, 2.57, 2.61, 2.61, 2.62, 2.71]}, "next_atom_beyond_those_A": 3.1, "Voronoi_volume_A3": 12.6, "from_the_nearest_Cu_site_A": 0.04, "Bader_charge_e": -0.62}, "Cu_atom_farthest_off_a_site": {"height_A": 0.11, "neighbours_A": {"Cu": [2.29, 2.31, 2.33, 2.33, 2.34, 2.35, 2.35, 2.5, 2.5, 2.64, 2.95]}, "next_atom_beyond_those_A": 3.72, "Voronoi_volume_A3": 10.2, "from_the_nearest_Cu_site_A": 1.97}, "Ir_to_that_A": 4.17, "host_atoms_well_off_their_sites": 1, "over_the_lowest_form_eV": {"r²SCAN": 0.24}}, {"form": "C", "Ir": {"height_A": 1.14, "neighbours_A": {"Cu": [2.43, 2.45, 2.46, 2.48, 2.5, 2.54, 2.56, 2.6, 2.61, 2.77, 2.8]}, "next_atom_beyond_those_A": 3.32, "Voronoi_volume_A3": 12.4, "from_the_nearest_Cu_site_A": 0.21, "Bader_charge_e": -0.66}, "Cu_atom_farthest_off_a_site": {"height_A": 0.16, "neighbours_A": {"Cu": [2.29, 2.32, 2.32, 2.35, 2.35, 2.35, 2.49, 2.58, 2.62], "Ir": [2.45]}, "next_atom_beyond_those_A": 3.0, "Voronoi_volume_A3": 10.4, "from_the_nearest_Cu_site_A": 1.95}, "Ir_to_that_A": 2.45, "host_atoms_well_off_their_sites": 1, "over_the_lowest_form_eV": {"r²SCAN": 0.49}}, {"form": "D", "Ir": {"height_A": 0.47, "neighbours_A": {"Cu": [2.4, 2.41, 2.43, 2.49, 2.52, 2.56, 2.57, 2.61, 2.62, 2.68]}, "next_atom_beyond_those_A": 2.99, "Voronoi_volume_A3": 12.2, "from_the_nearest_Cu_site_A": 1.8, "Bader_charge_e": -0.66}, "host_atoms_well_off_their_sites": 1, "over_the_lowest_form_eV": {"r²SCAN": 0.89}}, {"form": "E", "Ir": {"height_A": 1.64, "neighbours_A": {"Cu": [2.44, 2.45, 2.46, 2.5, 2.52, 2.54, 2.57, 2.61, 2.66, 2.66, 2.89]}, "next_atom_beyond_those_A": 3.41, "Voronoi_volume_A3": 12.6, "from_the_nearest_Cu_site_A": 1.4, "Bader_charge_e": -0.65}, "Cu_atom_farthest_off_a_site": {"height_A": 1.65, "neighbours_A": {"Cu": [2.34, 2.38, 2.39, 2.45, 2.45, 2.49, 2.59, 2.66, 2.77, 3.04], "Ir": [2.61]}, "next_atom_beyond_those_A": 3.39, "Voronoi_volume_A3": 12.1, "from_the_nearest_Cu_site_A": 1.4}, "Ir_to_that_A": 2.61, "host_atoms_well_off_their_sites": 3, "over_the_lowest_form_eV": {"r²SCAN": 0.96}}], "lowest_form_over_the_lowest_state_of_Ir_here_eV": {"r²SCAN": 0.33, "PBEsol": 0.34, "RPBE": 0.28}, "main_hops": [{"hop": 1, "between_forms": ["C", "D"], "atoms_that_move_A": [["Ir", 1.7], ["Cu", 1.49]], "Ir_at_the_top": {"height_A": 0.66, "neighbours_A": {"Cu": [2.4, 2.41, 2.43, 2.46, 2.54, 2.55, 2.57, 2.63, 2.77, 2.95, 2.98]}, "next_atom_beyond_those_A": 3.21, "Voronoi_volume_A3": 12.7, "Bader_charge_e": -0.63}, "top_over_its_two_ends_eV": {"r²SCAN": [0.44, 0.03]}, "top_over_the_lowest_form_eV": {"r²SCAN": 0.93}}, {"hop": 2, "between_forms": ["C", "C"], "atoms_that_move_A": [["Cu", 2.04], ["Cu", 2.04]], "Cu_at_the_top": {"height_A": 0.69, "neighbours_A": {"Cu": [2.3, 2.32, 2.37, 2.43, 2.52, 2.52, 2.7, 2.82], "Ir": [2.39]}, "next_atom_beyond_those_A": 2.89, "Voronoi_volume_A3": 11.9, "Bader_charge_e": 0.03}, "top_over_its_two_ends_eV": {"r²SCAN": [0.48, 0.48]}, "top_over_the_lowest_form_eV": {"r²SCAN": 0.97}}, {"hop": 3, "between_forms": ["one that isn't listed", "C"], "atoms_that_move_A": [["Cu", 1.83], ["Cu", 1.53], ["Ir", 1.13]], "Ir_at_the_top": {"height_A": 1.19, "neighbours_A": {"Cu": [2.41, 2.47, 2.5, 2.5, 2.55, 2.62, 2.69, 2.69, 2.81, 2.97, 2.99]}, "next_atom_beyond_those_A": 3.22, "Voronoi_volume_A3": 13.6, "Bader_charge_e": -0.58}, "top_over_the_lowest_form_eV": {"r²SCAN": 1.1}}, {"hop": 4, "between_forms": ["one that isn't listed", "E"], "atoms_that_move_A": [["Ir", 1.43], ["Cu", 1.37], ["Cu", 1.29], ["Cu", 0.97]], "Ir_at_the_top": {"height_A": 1.87, "neighbours_A": {"Cu": [2.43, 2.44, 2.45, 2.46, 2.52, 2.56, 2.61, 2.62, 2.66]}, "next_atom_beyond_those_A": 2.93, "Voronoi_volume_A3": 12.8, "Bader_charge_e": -0.63}, "top_over_the_lowest_form_eV": {"r²SCAN": 1.15}}, {"hop": 5, "between_forms": ["B", "E"], "atoms_that_move_A": [["Cu", 2.21], ["Cu", 2.01], ["Ir", 1.43], ["Cu", 1.38], ["Cu", 1.16], ["Cu", 0.83]], "Ir_at_the_top": {"height_A": 1.59, "neighbours_A": {"Cu": [2.45, 2.45, 2.46, 2.47, 2.49, 2.49, 2.54, 2.58, 2.68]}, "next_atom_beyond_those_A": 2.99, "Voronoi_volume_A3": 12.5, "Bader_charge_e": -0.65}, "top_over_its_two_ends_eV": {"r²SCAN": [0.96, 0.24]}, "top_over_the_lowest_form_eV": {"r²SCAN": 1.2}}], "lowest_route_along_[001]": {"hops_in_a_repeat": 3, "repeat_A": {"[001]": 3.58, "[1-30]": 0.0}, "highest_hop": 2, "migration_barrier_eV": {"r²SCAN": 0.97, "PBEsol": 0.99, "RPBE": 0.69}}, "lowest_route_along_[1-30]": {"hops_in_a_repeat": 7, "repeat_A": {"[001]": 0.0, "[1-30]": 5.65}, "highest_hop": 5, "migration_barrier_eV": {"r²SCAN": 1.2, "PBEsol": 1.24, "RPBE": 0.93}}}], "result": {"in the perfect crystal": {"carried_in_r²SCAN_by": "Ir in place of Cu, with one Cu vacancy", "activation_energy_eV": {"r²SCAN": 2.64, "PBEsol": 2.73, "RPBE": 2.36}}, "along [001]": {"carried_in_r²SCAN_by": "Ir as an interstitial, or on a site beside an interstitial Cu atom", "activation_energy_eV": {"r²SCAN": 1.3, "PBEsol": 1.33, "RPBE": 0.98}}, "along [1-30]": {"carried_in_r²SCAN_by": "Ir as an interstitial, or on a site beside an interstitial Cu atom", "activation_energy_eV": {"r²SCAN": 1.53, "PBEsol": 1.58, "RPBE": 1.21}}, "segregation_energy_eV_negative_if_bound": {"r²SCAN": -0.17, "PBEsol": -0.18, "RPBE": 0.01}, "easiest_top_over_the_lowest_state_in_the_perfect_crystal_eV": {"r²SCAN": 1.14, "PBEsol": 1.15, "RPBE": 0.99}, "easiest_direction_less_the_perfect_crystal_eV": {"r²SCAN": -1.33, "PBEsol": -1.4, "RPBE": -1.38}, "agreement": "The methods agree on the sign. In r²SCAN, PBEsol and RPBE the activation energy is lower along the boundary. They span 0.07 eV, or 5% of the largest.", "with_the_segregation_energy_counted": {"about": "That difference plus the segregation energy is the change in the activation energy of the flux of Ir, while it's dilute and in equilibrium with the perfect crystal. A strongly bound one soon fills its sites, and then gains less.", "easiest_direction_less_the_perfect_crystal_eV": {"r²SCAN": -1.5, "PBEsol": -1.58, "RPBE": -1.37}, "agreement": "The methods agree on the sign. In r²SCAN, PBEsol and RPBE that flux has a lower activation energy along the boundary. They span 0.21 eV, or 13% of the largest."}, "log10_rates": {"about": "The common logarithm of (kT/h) exp(−E/kT), per second, with that activation energy as E. The prefactor is assumed, and entropies and correlation are left out, so it may be off by a few powers of ten.", "at_100_C": {"easiest direction": {"r²SCAN": -4.7, "PBEsol": -5.1, "RPBE": -0.3, "spread": 4.8}, "perfect crystal": {"r²SCAN": -22.8, "PBEsol": -24.0, "RPBE": -19.0, "spread": 5.0}}, "at_400_C": {"easiest direction": {"r²SCAN": 3.4, "PBEsol": 3.2, "RPBE": 5.8, "spread": 2.6}, "perfect crystal": {"r²SCAN": -6.6, "PBEsol": -7.3, "RPBE": -4.5, "spread": 2.8}}}}, "structures": {"of": "Ir as an interstitial, or on a site beside an interstitial Cu atom, at the boundary, relaxed in r²SCAN", "cell_A": [[7.1513, 5.6536, 0.0], [-7.1513, 5.6536, 0.0], [0.0, 0.0, 23.2678]], "boundary_at_z_A": 11.63, "symbols": "Cu Cu Cu Cu Cu Cu Cu Cu Cu Cu Cu Cu Cu Cu Cu Cu Cu Cu Cu Cu Cu Cu Cu Cu Cu Cu Cu Cu Cu Cu Cu Cu Cu Cu Cu Cu Cu Cu Cu Cu Cu Cu Cu Cu Cu Cu Cu Cu Cu Cu Cu Cu Cu Cu Cu Cu Cu Cu Cu Cu Cu Cu Cu Cu Cu Cu Cu Cu Cu Cu Cu Cu Cu Cu Cu Cu Cu Cu Cu Cu Cu Cu Cu Cu Cu Cu Cu Cu Cu Cu Cu Cu Cu Cu Cu Cu Cu Cu Cu Cu Cu Cu Cu Cu Cu Cu Cu Cu Cu Cu Cu Cu Cu Cu Cu Cu Cu Cu Cu Cu Cu Cu Cu Cu Cu Cu Cu Cu Cu Cu Cu Cu Cu Cu Cu Cu Cu Cu Cu Cu Cu Cu Cu Cu Cu Cu Cu Cu Cu Cu Cu Cu Cu Cu Cu Cu Cu Cu Cu Cu Ir", "lowest_form_A": [[-0.89, 10.37, 0.0], [-2.68, 6.55, 0.0], [-2.68, 8.78, 1.15], [-0.89, 7.06, 1.56], [-0.89, 7.06, 21.7], [-2.68, 8.78, 22.12], [2.68, 4.71, 0.0], [0.89, 0.9, 0.0], [0.89, 3.13, 1.15], [2.68, 1.4, 1.56], [2.68, 1.4, 21.7], [0.89, 3.13, 22.12], [2.68, 10.37, 0.0], [0.89, 6.55, 0.0], [0.89, 8.78, 1.15], [2.68, 7.06, 1.56], [2.68, 7.06, 21.7], [0.89, 8.78, 22.12], [6.26, 10.37, 0.0], [4.47, 6.55, 0.0], [4.47, 8.78, 1.15], [6.26, 7.06, 1.56], [6.26, 7.06, 21.7], [4.47, 8.78, 22.12], [-2.68, 11.01, 2.1], [-0.9, 9.35, 2.7], [-2.68, 7.6, 3.28], [-0.9, 5.93, 3.82], [-2.68, 9.89, 4.38], [-0.9, 8.19, 4.96], [-2.68, 6.49, 5.53], [-0.88, 10.45, 6.06], [-2.68, 8.75, 6.66], [-0.92, 7.05, 7.24], [-2.67, 11.04, 7.71], [-0.88, 9.34, 8.31], [-2.68, 7.62, 9.02], [-0.89, 5.9, 9.52], [-2.69, 10.02, 9.87], [-0.7, 8.11, 10.45], [-2.67, 6.24, 11.6], [-0.97, 10.35, 11.63], [-0.69, 8.12, 12.82], [-2.67, 8.54, 11.64], [-0.9, 5.91, 13.74], [-2.68, 7.63, 14.25], [-0.88, 9.35, 14.96], [-2.67, 11.05, 15.56], [-0.92, 7.06, 16.02], [-2.68, 8.76, 16.6], [-0.88, 10.46, 17.2], [-2.68, 6.49, 17.73], [-0.9, 8.19, 18.3], [-2.68, 9.89, 18.88], [-0.9, 5.93, 19.45], [-2.68, 7.61, 19.98], [-0.9, 9.35, 20.57], [-2.68, 11.01, 21.17], [0.89, 5.36, 2.09], [2.68, 3.69, 2.7], [0.9, 1.95, 3.29], [2.68, 0.27, 3.82], [0.89, 4.24, 4.38], [2.69, 2.53, 4.97], [0.9, 0.84, 5.53], [2.68, 4.8, 6.06], [0.89, 3.1, 6.64], [2.7, 1.4, 7.25], [0.88, 5.36, 7.76], [2.67, 3.68, 8.3], [0.87, 1.93, 8.86], [2.68, 0.26, 9.55], [0.9, 4.27, 10.02], [2.51, 2.5, 10.45], [-0.86, 0.3, 13.75], [2.74, 4.74, 11.63], [2.5, 2.51, 12.82], [0.9, 4.28, 13.24], [2.68, 0.27, 13.71], [0.87, 1.93, 14.4], [2.67, 3.69, 14.97], [0.88, 5.36, 15.5], [2.7, 1.4, 16.01], [0.89, 3.1, 16.63], [2.68, 4.81, 17.2], [0.91, 0.84, 17.74], [2.69, 2.54, 18.3], [0.89, 4.24, 18.89], [2.68, 0.28, 19.45], [0.9, 1.96, 19.98], [2.68, 3.7, 20.56], [0.89, 5.36, 21.17], [0.9, 11.01, 2.09], [2.68, 9.35, 2.69], [0.89, 7.61, 3.28], [2.68, 5.93, 3.81], [0.9, 9.89, 4.37], [2.68, 8.19, 4.95], [0.88, 6.49, 5.53], [2.7, 10.45, 6.08], [0.9, 8.76, 6.62], [2.7, 7.05, 7.19], [0.91, 11.01, 7.77], [2.7, 9.33, 8.33], [0.93, 7.6, 8.83], [2.65, 5.94, 9.48], [0.89, 9.91, 10.04], [2.65, 8.13, 10.47], [0.96, 6.5, 11.63], [2.66, 10.29, 11.63], [2.65, 8.14, 12.79], [0.9, 9.92, 13.22], [2.65, 5.95, 13.78], [0.93, 7.61, 14.44], [2.7, 9.34, 14.93], [0.91, 11.01, 15.5], [2.7, 7.06, 16.08], [0.9, 8.76, 16.64], [2.7, 10.46, 17.18], [0.88, 6.5, 17.74], [2.68, 8.2, 18.32], [0.9, 9.9, 18.89], [2.68, 5.93, 19.45], [0.89, 7.61, 19.98], [2.68, 9.35, 20.57], [0.9, 11.01, 21.18], [4.47, 11.01, 2.09], [6.26, 9.35, 2.7], [4.47, 7.61, 3.27], [6.26, 5.93, 3.81], [4.47, 9.89, 4.38], [6.26, 8.19, 4.95], [4.47, 6.5, 5.49], [6.25, 10.45, 6.08], [4.47, 8.75, 6.65], [6.25, 7.05, 7.2], [4.46, 11.02, 7.82], [6.25, 9.32, 8.32], [4.48, 7.57, 8.93], [6.29, 5.94, 9.52], [4.48, 9.82, 10.07], [6.3, 8.15, 10.48], [4.46, 6.63, 11.64], [6.32, 10.34, 11.63], [6.3, 8.16, 12.79], [4.48, 9.84, 13.19], [4.46, 4.39, 13.4], [4.48, 7.58, 14.34], [6.24, 9.33, 14.94], [4.46, 11.03, 15.44], [6.25, 7.06, 16.06], [4.47, 8.76, 16.62], [6.24, 10.46, 17.19], [4.47, 6.5, 17.78], [6.26, 8.2, 18.32], [4.47, 9.89, 18.89], [6.27, 5.93, 19.45], [4.47, 7.61, 20.0], [6.26, 9.35, 20.57], [4.47, 11.01, 21.17], [0.86, 0.86, 11.64]], "top_of_the_easiest_route_A": [[-0.89, 10.37, 0.0], [-2.68, 6.55, 0.0], [-2.68, 8.78, 1.15], [-0.89, 7.06, 1.56], [-0.89, 7.06, 21.7], [-2.68, 8.78, 22.12], [2.68, 4.71, 0.0], [0.89, 0.9, 0.0], [0.89, 3.13, 1.15], [2.68, 1.4, 1.56], [2.68, 1.4, 21.7], [0.89, 3.13, 22.12], [2.68, 10.37, 0.0], [0.89, 6.55, 0.0], [0.89, 8.78, 1.15], [2.68, 7.06, 1.56], [2.68, 7.06, 21.7], [0.89, 8.78, 22.12], [6.26, 10.37, 0.0], [4.47, 6.55, 0.0], [4.47, 8.78, 1.15], [6.26, 7.06, 1.56], [6.26, 7.06, 21.7], [4.47, 8.78, 22.12], [-2.69, 11.0, 2.08], [-0.89, 9.32, 2.69], [-2.68, 7.57, 3.27], [-0.89, 5.88, 3.81], [-2.68, 9.84, 4.35], [-0.89, 8.13, 4.93], [-2.68, 6.42, 5.5], [-0.89, 10.38, 6.02], [-2.69, 8.68, 6.59], [-0.89, 6.97, 7.19], [-2.68, 10.92, 7.74], [-0.89, 9.28, 8.22], [-2.75, 7.46, 8.77], [-0.89, 5.69, 9.37], [-2.64, 9.79, 10.01], [-2.73, 6.26, 11.23], [-0.89, 10.36, 11.7], [0.37, 8.27, 12.32], [-2.76, 10.24, 13.35], [-0.89, 6.23, 13.56], [-2.72, 7.77, 14.51], [-0.89, 9.41, 14.84], [-2.68, 11.12, 15.56], [-0.89, 7.16, 16.05], [-2.68, 8.86, 16.67], [-0.89, 10.52, 17.19], [-2.67, 6.56, 17.74], [-0.89, 8.25, 18.32], [-2.68, 9.94, 18.91], [-0.89, 5.97, 19.45], [-2.68, 7.64, 19.98], [-0.89, 9.37, 20.58], [-2.68, 11.02, 21.18], [0.89, 5.34, 2.09], [2.68, 3.67, 2.69], [0.89, 1.92, 3.27], [2.68, 0.23, 3.8], [0.89, 4.18, 4.37], [2.68, 2.48, 4.93], [0.88, 0.76, 5.48], [2.69, 4.72, 6.05], [0.9, 3.0, 6.62], [2.65, 1.3, 7.16], [0.92, 5.23, 7.74], [2.69, 3.56, 8.3], [0.92, 1.83, 8.91], [2.64, 0.16, 9.45], [0.95, 4.05, 10.03], [2.76, 2.39, 10.51], [0.89, 0.95, 11.63], [2.77, 4.7, 11.61], [2.63, 2.62, 12.84], [0.86, 4.34, 13.18], [2.82, 0.42, 13.72], [0.9, 2.01, 14.37], [2.63, 3.81, 14.97], [0.84, 5.47, 15.45], [2.67, 1.48, 16.07], [0.88, 3.18, 16.62], [2.66, 4.87, 17.2], [0.89, 0.9, 17.77], [2.68, 2.6, 18.32], [0.89, 4.28, 18.89], [2.69, 0.31, 19.45], [0.9, 1.98, 19.99], [2.68, 3.72, 20.58], [0.89, 5.37, 21.18], [0.9, 11.0, 2.08], [2.69, 9.33, 2.69], [0.89, 7.57, 3.27], [2.68, 5.89, 3.8], [0.9, 9.84, 4.35], [2.69, 8.13, 4.93], [0.9, 6.42, 5.51], [2.68, 10.37, 6.05], [0.9, 8.68, 6.59], [2.72, 6.96, 7.16], [0.89, 10.93, 7.74], [2.68, 9.22, 8.3], [0.97, 7.46, 8.77], [2.73, 5.81, 9.45], [0.87, 9.79, 10.0], [2.62, 8.03, 10.51], [0.95, 6.25, 11.22], [2.6, 10.35, 11.61], [2.75, 8.27, 12.84], [0.98, 10.23, 13.36], [2.55, 6.07, 13.72], [0.94, 7.77, 14.52], [2.74, 9.46, 14.97], [0.9, 11.12, 15.56], [2.7, 7.13, 16.08], [0.9, 8.86, 16.67], [2.71, 10.53, 17.2], [0.89, 6.56, 17.74], [2.69, 8.25, 18.32], [0.9, 9.94, 18.91], [2.68, 5.97, 19.45], [0.9, 7.64, 19.98], [2.68, 9.38, 20.58], [0.9, 11.02, 21.18], [4.47, 11.0, 2.09], [6.26, 9.32, 2.7], [4.47, 7.57, 3.27], [6.26, 5.89, 3.78], [4.47, 9.84, 4.37], [6.26, 8.13, 4.95], [4.48, 6.42, 5.48], [6.26, 10.37, 6.07], [4.47, 8.66, 6.62], [6.26, 6.94, 7.21], [4.45, 10.88, 7.74], [6.26, 9.17, 8.29], [4.45, 7.48, 8.91], [6.26, 5.85, 9.51], [4.42, 9.71, 10.04], [6.26, 8.07, 10.46], [4.49, 6.6, 11.62], [6.26, 10.32, 11.57], [6.26, 8.22, 12.77], [4.51, 10.0, 13.18], [6.26, 6.06, 13.78], [4.48, 7.66, 14.37], [6.26, 9.44, 14.9], [4.53, 11.12, 15.45], [6.26, 7.15, 16.06], [4.49, 8.83, 16.62], [6.26, 10.52, 17.18], [4.48, 6.56, 17.77], [6.26, 8.25, 18.32], [4.48, 9.94, 18.89], [6.26, 5.96, 19.46], [4.47, 7.64, 19.99], [6.26, 9.38, 20.58], [4.47, 11.02, 21.18], [-2.15, 8.28, 12.32], [-0.89, 7.95, 10.31]]}, "notes_on_the_results": {"doubts": ["For Ir as an interstitial, or on a site beside an interstitial Cu atom, at the boundary: its highest hop along [1-30] moves 6 atoms at once, by 9.0 Å in all, in a cell only 9.1 Å wide, so its barrier may depend on that width."]}, "run_times": ["search for forms and paths on the learned potential PET-MAD, 18 runs (107 to 161 atoms): 2 to 4,444 s each on 8 vCPUs (AMD EPYC, Intel Xeon).", "search for forms and paths on the learned potential PET-MAD, 2 runs (159 to 161 atoms): 1,364 to 2,763 s each on 16 vCPUs (Intel Xeon).", "force constants on the learned potential PET-MAD, from which DFT's optimiser starts, 25 runs (159 to 161 atoms): 46 to 250 s each on 8 vCPUs (AMD EPYC, Intel Xeon).", "r²SCAN relaxations of forms, paths and saddles in the DFT code, 29 runs (159 to 161 atoms): 11 to 75 s each on one H100.", "r²SCAN single point, with a search for lower electronic states, in the DFT code, 34 runs (107 to 161 atoms): 41 to 85 s each on one H100.", "PBEsol stresses of the perfect crystal, for its lattice, in the DFT code (1 atoms): 4 s on 16 vCPUs (AMD EPYC).", "PBEsol single point, with a search for lower electronic states, in the DFT code, 12 runs (159 to 161 atoms): 28 to 43 s each on one H100.", "RPBE stresses of the perfect crystal, for its lattice, in the DFT code (1 atoms): 5 s on 16 vCPUs (AMD EPYC).", "RPBE single point, with a search for lower electronic states, in the DFT code, 12 runs (159 to 161 atoms): 29 to 38 s each on one H100.", "r²SCAN single point, with a search for lower electronic states, in the DFT code (160 atoms): 75 s on one H200.", "PBEsol single point, with a search for lower electronic states, in the DFT code (160 atoms): 453 s on 16 vCPUs (AMD EPYC).", "RPBE single point, with a search for lower electronic states, in the DFT code (160 atoms): 482 s on 16 vCPUs (AMD EPYC).", "r²SCAN relaxations of forms, paths and saddles in the DFT code, 7 runs (107 to 108 atoms): 283 to 563 s each on 8 vCPUs (AMD EPYC 9755).", "PBEsol single point, with a search for lower electronic states, in the DFT code, 5 runs (107 to 108 atoms): 311 to 838 s each on 8 vCPUs (AMD EPYC, AMD EPYC 9755).", "RPBE single point, with a search for lower electronic states, in the DFT code, 5 runs (107 to 108 atoms): 339 to 964 s each on 8 vCPUs (AMD EPYC, AMD EPYC 9755).", "r²SCAN single point, with a search for lower electronic states, in the DFT code (108 atoms): 474 s on 16 vCPUs (AMD EPYC)."]}